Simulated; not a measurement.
{"formula": "Ta2Fe3Al", "space_group": "P6_3/mmc", "property": "orbital make-up of the electronic states", "method": {"name": "r²SCAN, with Löwdin's projections of the states", "program": "our DFT code", "known_error": "In our tests on 61 crystals, our DFT code and VASP agreed within 0.05 eV on a centre and 1 point on a share nine times in ten, but another choice of orbitals often changes a share by 10 to 60% of itself, and typically moves a centre by 0.1 eV, or by 0.3 for an early metal's d and 0.7 for a metal's p."}, "notes": ["Our DFT code projects the states on free atoms' orbitals, made orthogonal by Löwdin's method, and our own script averages over energy, so counts and shares are approximate.", "A shell's centre is the mean energy of the middle 80% of its filled states, over all its element's atoms, and its marks are the means around their 10% and 90% points. Its count includes its share of the bonds, so a formally empty shell has one too.", "Energies are from the Fermi level, and states are counted down to −12 eV, or −17 for Ta 5d and Al 3p. A shell may have gaps between its marks, so its centre is a mean and needn't be a level. Weight in a distant band can pull a mark far out, and the centre too.", "Densities of states are of both spins, and are converged to about 5%, except beside narrow peaks and in dips. Those at the Fermi level are averaged over about 0.1 eV, so beside a steep edge they take in its tail.", "The rest of the states lies in shells that aren't named, such as most elements' outer s, or in no orbital, as between the atoms. Most metals' empty p shells aren't projected on, so their neighbours' counts and shares take in part of that weight.", "These states are calculated without spin–orbit coupling, which would split Ta 5d.", "The remaining notes are on the crystal's structure and ground state.", "r²SCAN can give a metal moments that are too large, or that the real one lacks, and can choose the wrong order."], "values": {"filled_shells": {"Ta 5d": {"electrons_per_atom": 4.1, "centre_eV": -2.44, "lower_mark_eV": -5.0, "upper_mark_eV": -0.6}, "Fe 3d": {"electrons_per_atom": 6.8, "centre_eV": -2.66, "lower_mark_eV": -4.5, "upper_mark_eV": -1.1}, "Al 3p": {"electrons_per_atom": 2.6, "centre_eV": -3.5, "lower_mark_eV": -6.3, "upper_mark_eV": -0.9}}, "states_at_the_fermi_level_per_eV_per_atom": 0.53, "mean_states_per_eV_per_atom_in_ranges_from_the_fermi_level": {"−1.5 to 0 eV": 0.81, "−0.3 to 0 eV": 0.52, "0 to 0.3 eV": 0.92, "0 to 1.5 eV": 0.9}, "shares_at_the_fermi_level_percent": {"Ta 5d": 44, "Fe 3d": 42, "Al 3p": 4, "the rest": 9}, "states_at_the_fermi_level_per_eV_per_atom_of_its_element": {"Ta 5d": 0.7, "Fe 3d": 0.45, "Al 3p": 0.14}}, "structure": {"cell": {"a": 4.847, "c": 8.059}, "sites": [["Ta", "4f", "1/3", "2/3", 0.0639], ["Fe", "6h", 0.828, 0.656, 0.25], ["Al", "2a", 0, 0, 0]], "relaxed_in": "r²SCAN", "starting_structure": "a calculated one from the Alexandria database"}, "ground_state": {"method": "r²SCAN", "program": "our DFT code", "energy_above_hull_meV_per_atom": 0, "magnetic_order": "antiferromagnetic"}, "notes_on_the_results": {"notes": ["Within 1.5 eV of the Fermi level the density of states, per eV and atom and averaged over about 0.1 eV, is highest (1.72) at the lower end of that range. Within 1.5 eV of the Fermi level it is lowest (0.48) at −0.05 eV."]}, "run_times": {"this_property": ["Our DFT code, r²SCAN single point with density of states (12 atoms, 405 k-points, 2,048-point k-mesh for the density of states, spin-polarised): 59 s on 16 vCPUs (AMD EPYC)."]}}